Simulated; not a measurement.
{"formula": "Ca4AgAl", "space_group": "P4/mmm", "property": "Bader charges", "method": {"name": "r²SCAN, with Bader's analysis of the density", "program": "our DFT code", "known_error": "In our tests on over 100 crystals, our DFT code's and VASP's mean charges of an element differed by 0.01 e in the median, and by about 0.3 e at most, in perchlorates, where our DFT code's match a calculation with all the electrons."}, "notes": ["Sites are numbered by element in the order of the structure's list, and are given only where an element's atoms differ by 0.05 e or more.", "A Bader charge is not an oxidation state: in a salt it's usually smaller, and in an alloy it also counts how the atoms share the space.", "Our own script averages the atoms' charges, and gives any maximum of the density on a bond between two like atoms of a non-metal or metalloid to those atoms.", "Electrons between the atoms, as in an electride, count as an atom's unless the density has a maximum there."], "structure": {"cell": {"a": 3.707, "c": 13.562}, "sites": [["Ca", "2g", 0, 0, 0.3619], ["Ca", "2h", 0.5, 0.5, 0.1331], ["Ag", "1a", 0, 0, 0], ["Al", "1d", 0.5, 0.5, 0.5]], "relaxed_in": "r²SCAN", "starting_structure": "a calculated one from the Alexandria database"}, "values": {"mean_charges_e": {"Ca": 1.14, "Ag": -2.43, "Al": -2.15}, "charges_of_unlike_sites_e": {"Ca1": 1.17, "Ca2": 1.12}, "mean_basin_volumes_Å3": {"Ca": 20.0, "Ag": 54.7, "Al": 51.6}}, "ground_state": {"method": "r²SCAN", "program": "our DFT code", "energy_above_hull_meV_per_atom": 52, "magnetic_order": "none"}, "run_times": {"this_property": ["Our DFT code, r²SCAN single point with Bader charges (6 atoms, 484 k-points): 14 s on 4 vCPUs (AMD EPYC)."]}}